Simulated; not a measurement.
{"formula": "MgCO3", "space_group": "R-3c", "property": "the elastic constants, and the bulk, shear and Young's moduli, in a hybrid", "method": {"name": "small strains in a hybrid, starting from the crystal as relaxed in r²SCANh", "program": "dft", "run_in": "r²SCANh", "as_run": ["The DFT code strained the relaxed crystal in r²SCANh. Its stresses are corrected for a coarse k-mesh by runs of r²SCAN."], "by_quantity": ["bulk modulus: r²SCANh, Hill's mean"], "in_general": "The crystal is strained slightly along each independent direction, in the hybrid that relaxed it and its own magnetic order. Each cell's atoms are relaxed on a coarse k-mesh, and r²SCAN's change of stress on a fine one corrects for that, except in a magnetic or correlated insulator, or where a strain nearly closes r²SCAN's gap. The moduli are Hill's means at 0 K. The DFT code relaxes the crystal and each strained cell's atoms, and gives the stresses. Our own scripts combine them and fit the constants."}, "notes": ["The DFT code strained the relaxed crystal in r²SCANh. Its stresses are corrected for a coarse k-mesh by runs of r²SCAN."], "structure": {"cell": {"a": 4.623, "c": 14.923}, "sites": [["Mg", "6b", 0, 0, 0], ["C", "6a", 0, 0, 0.25], ["O", "18e", 0.2768, 0, 0.25]], "relaxed_in": "r²SCANh", "starting_structure": "a measured one from the Crystallography Open Database"}, "values": {"bulk_modulus_in_GPa": 119, "shear_modulus_in_GPa": 73, "Young's_modulus_in_GPa": 182}, "notes_on_the_results": {"notes": ["Elastic constants in GPa (atoms relaxed under strains of about 1%, x along a and y in the plane of a and b): C₁₁ = 274, C₁₂ = 77.6, C₁₃ = 61.6, C₃₃ = 163, C₄₄ = 60.6, C₁₄ = 21.4.", "A polycrystal, by Hill's mean: bulk modulus 119 GPa, shear modulus 73.3 GPa, Young's modulus 182 GPa, Poisson's ratio 0.25.", "Held at the hybrid's lattice and not its own, and with its atoms relaxed, r²SCAN gives a bulk modulus of 122 GPa and a shear modulus of 73.1 GPa."]}, "run_times": {"this_calculation": ["r²SCAN relaxation in a fixed cell for the elastic constants (10 atoms, 200 k-points, 3 steps): 7 s on 4 vCPUs (AMD EPYC).", "r²SCAN relaxation in a fixed cell for the elastic constants, 4 runs (10 atoms, 200 k-points): from 5 s (4 steps) to 11 s (5 steps) on 16 vCPUs (AMD EPYC), summing to 31 s.", "r²SCANh relaxation in a fixed cell for the elastic constants, 4 runs (10 atoms, 50 k-points): from 24 s to 39 s (both of those: 2 steps) on 16 vCPUs (AMD EPYC), summing to 2.1 min.", "r²SCAN single point for the elastic constants, 8 runs (10 atoms): from 2 s (50 k-points) to 4 s (200 k-points) on 4 vCPUs (AMD EPYC), summing to 24 s.", "Together these used 44 vCPU-minutes."]}}